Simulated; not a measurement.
{"formula": "Cu2FeSbO6", "space_group": "P1", "property": "electric field gradients and quadrupole couplings", "method": {"name": "r²SCAN+U (U = 3 eV on Cu and 2.5 eV on Fe)", "program": "dft", "known_error": "In our tests on 74 crystals, none a known magnet or with a U, 83 quadrupole couplings lay typically 10% from the measured ones, but small ones can be far off, and in four salts with nearly degenerate d orbitals Fe's Mössbauer splittings were mostly 1.6 to 3 times too large."}, "notes": ["The gradients are for atoms at rest. Vzz is the tensor's principal value of largest size. A coupling is the size of eQVzz/h, for the isotope's tabulated quadrupole moment Q (Stone, IAEA, INDC(NDS)-0833, 2021). A site's number counts its element's sites in the structure's order.", "Spin–orbit coupling is left out, which can move the gradients at and beside Sb. In our tests it moved some heavy elements' by next to nothing, and Bi's in Bi₂Se₃ by over half.", "The gradients are those of the magnetic state, whose order, uneven filling of the orbitals or slight distortion can give a site a gradient or an asymmetry that the structure's symmetry forbids. Where it makes a site's atoms differ, the largest is given. An NQR line leaves out the hyperfine field of that order, which would split it.", "The remaining notes are on the crystal's structure and ground state.", "In our tests on ten oxides and oxychlorides of divalent Cu, the gap in r²SCAN with a U missed measured ones by 0.4 eV on average, and was from 1.0 too narrow to 0.4 too wide.", "r²SCAN+U can choose the wrong magnetic order, or give one to a crystal that really has none.", "Where Cu is beyond divalent, the gap and the moments can be false: r²SCAN with a U gave both to LaCuO₃, whose films are paramagnetic metals (Wang et al., arXiv:2504.07369, 2025).", "With a U, an order of the d orbitals can distort a crystal far more than it really does."], "caution": "Some of these results are doubtful; see the notes after them.", "structure": {"cell": {"a": 5.099, "b": 5.175, "c": 5.405, "alpha": 64.25, "beta": 62.3, "gamma": 60.76}, "sites": [["Cu", "1a", 0, 0, 0], ["Cu", "1a", 0.492, 0.4913, 0.5184], ["Fe", "1a", 0.2102, 0.2057, 0.3814], ["Sb", "1a", 0.6994, 0.6981, 0.9014], ["O", "1a", 0.0824, 0.8079, 0.6915], ["O", "1a", 0.3255, 0.5752, 0.2107], ["O", "1a", 0.4021, 0.0654, 0.7125], ["O", "1a", 0.6008, 0.9377, 0.1664], ["O", "1a", 0.7953, 0.4406, 0.6704], ["O", "1a", 0.9174, 0.3169, 0.1789]], "relaxed_in": "r²SCAN+U (U = 3 eV on Cu and 2.5 eV on Fe)", "starting_structure": "a calculated one from the Alexandria database"}, "values": {"sites": {"Cu1": {"Vzz_1e21_V_per_m2": -19.7, "asymmetry": 0.69, "Vzz_axis": "at 84° to its shortest bond (to O)", "isotope": "63Cu", "quadrupole_coupling_size_MHz": 105, "highest_NQR_line_MHz": 56.4}, "Cu2": {"Vzz_1e21_V_per_m2": -19.6, "asymmetry": 0.89, "Vzz_axis": "at 80° to its shortest bond (to O)", "isotope": "63Cu", "quadrupole_coupling_size_MHz": 105, "highest_NQR_line_MHz": 58.7}, "Fe": {"Vzz_1e21_V_per_m2": -2.48, "asymmetry": 0.67}, "Sb": {"Vzz_1e21_V_per_m2": -2.97, "asymmetry": 0.52, "isotope": "121Sb", "quadrupole_coupling_size_MHz": 39.0, "highest_NQR_line_MHz": 11.2}, "O1": {"Vzz_1e21_V_per_m2": 7.29, "asymmetry": 0.74, "isotope": "17O", "quadrupole_coupling_size_MHz": 4.51, "highest_NQR_line_MHz": 1.25}, "O2": {"Vzz_1e21_V_per_m2": -6.2, "asymmetry": 0.93, "isotope": "17O", "quadrupole_coupling_size_MHz": 3.84, "highest_NQR_line_MHz": 1.03}, "O3": {"Vzz_1e21_V_per_m2": 7.83, "asymmetry": 0.92, "isotope": "17O", "quadrupole_coupling_size_MHz": 4.85, "highest_NQR_line_MHz": 1.3}, "O4": {"Vzz_1e21_V_per_m2": -8.12, "asymmetry": 0.48, "isotope": "17O", "quadrupole_coupling_size_MHz": 5.03, "highest_NQR_line_MHz": 1.45}, "O5": {"Vzz_1e21_V_per_m2": -9.01, "asymmetry": 1.0, "isotope": "17O", "quadrupole_coupling_size_MHz": 5.58, "highest_NQR_line_MHz": 1.48}, "O6": {"Vzz_1e21_V_per_m2": 5.51, "asymmetry": 0.93, "isotope": "17O", "quadrupole_coupling_size_MHz": 3.41, "highest_NQR_line_MHz": 0.913}}}, "ground_state": {"method": "r²SCAN+U", "program": "dft", "energy_above_hull_meV_per_atom": 73, "magnetic_order": "antiferromagnetic"}, "notes_on_the_results": {"notes": ["By Löwdin's projections, Cu1's d orbitals hold 9.28 electrons, and dxy + dx²−y² − (dxz + dyz)/2 − dz² is −0.61, with z along the axis of Vzz; Cu2's d orbitals hold 9.27 electrons, and dxy + dx²−y² − (dxz + dyz)/2 − dz² is −0.60, with z along the axis of Vzz. These counts move charge from anions to cations, so they compare only between sites with like neighbours, and to about 0.03 electron. A positive imbalance makes Vzz more positive, but uneven p orbitals, which aren't counted, often outweigh it.", "Where the asymmetry is near 1, Vzz's sign and axis say little.", "The remaining notes are on the crystal's structure and ground state.", "The crystal's relaxation began in space group R3 with 10 atoms in the primitive cell, and didn't keep that symmetry.", "The electrons with a U may settle in several states, and this is the lowest that a search found in this cell."]}, "run_times": {"this_property": ["r²SCAN+U single point with electric field gradients (20 atoms, 196 k-points, spin-polarised): 53 s on 16 vCPUs (AMD EPYC).", "r²SCAN+U single point (20 atoms, 196 k-points, spin-polarised): 66 s on 16 vCPUs (AMD EPYC).", "Together these used 32 vCPU-minutes."]}}